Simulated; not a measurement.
{"step": "CHCHCHCH* → CHCHCHC* + H*", "face": "Mo(110)", "about": "Part of a network of reactions for the thermal atomic layer deposition of Mo on itself. The slab was cut from the crystal at rev-vdW-DF2's lattice (a = 3.149 Å), and is 6.7 Å thick, with its lowest 50% of atoms held. In rev-vdW-DF2's tests of this slab with Cl, CO and an adatom, a finer k-mesh than the energies' moved an energy of adsorption by up to 0.03 eV (1.5%), a wider cell (where the site was the same) by 0.02 eV (0.8%), and more held layers by 0.02 eV (0.9%), where the percentages are of those energies' mean size. ", "method": "Plane-wave PAW DFT in our DFT code. rev-vdW-DF2 made the structures and vibrations, from starts that learned potentials proposed, and r²SCAN+rVV10, optB88-vdW and RPBE are single points on those structures. optB88-vdW is close kin to rev-vdW-DF2, so their agreement shows little, and RPBE has no dispersion, so it binds large fragments too weakly. A star marks what is adsorbed. Each fragment is alone in its cell on a clean face, where a film that grows is crowded and rough. Energies are electronic, with no zero-point energy unless they say so. The slab is Mo64, with its lowest 32 atoms held, in a cell of 1.12 nm² by 22.5 Å, with a dipole correction. Its k-mesh is 2×2 shifted for structures and 3×3 for energies, which are extrapolated from a Gaussian smearing of 0.2 eV. Each energy had a search for lower electronic states. rev-vdW-DF2's also tested for a magnet, and the other methods have spin only where it found one. Wavenumbers are with the slab held still, so by the reduced mass the stretch of a bond to one of its atoms is too low, by up to about half where that atom is much the lighter. Reactants and products are each at their lowest found, and apart, from runs that aren't among those timed here. Atoms count as bonded within 1.22 times the sum of their covalent radii plus 0.1 Å, and hollows of different stacking aren't told apart.", "search": "The learned potential PET-MAD began 18 scans and 40 guesses with the bonds half made, and refined the lowest, which it also tried at 24 other places. Another learned potential climbed from 32 copies of the lowest tops. DFT tried 1 of the lowest paths, and a lower one may exist. Moves between sites and conformers are taken to be faster than the step. One calculator jumped between all these structures, which is the likely cause of any warning on its trajectory's energy.", "known_errors": ["Against 15 barriers of small molecules on Ru, Rh, Ir and NiAl, derived from measurements (three are those of functionals that match molecular beams, one of them RPBE), the mean absolute error was 0.41 eV (46% of the mean size) in rev-vdW-DF2, 0.50 (55%) in r²SCAN+rVV10, 0.35 (39%) in optB88-vdW and 0.16 (18%) in RPBE. On average rev-vdW-DF2 put the 7 from the gas 0.56 eV (77%) too low, the 5 splittings on the surface 0.29 eV (31%) too low and the 3 recombinations 0.28 eV (22%) too high. In rev-vdW-DF2, 29 differences between them of over 0.2 eV (0.87 on average) were 58% off, and 86% had the right sign. So rev-vdW-DF2 missed our pass mark (0.2 eV and 25%, with differences under 50% off and 85% right in sign). RPBE met it. Trends between faces are barely tested. No measured case had a halogen, a precursor or a large ligand, or was on Mo or a silicide.", "A random 162 steps were searched again on PET-MAD alone, about three times as hard and from another seed. In rev-vdW-DF2 its top was over 0.1 eV lower (about 14% of a typical barrier) in 24, and that much higher in 11. Only 10 of the lower ones were converged saddles that lead to the products, and those were at most 0.5 eV lower.", "As a test of the program alone, VASP made r²SCAN+rVV10 single points on the same structures for 1099 steps of smaller fragments without spin. Its barriers differed from our DFT code's by a mean 0.004 eV (0.6% of their mean size), and by at most 0.03."], "outcome": "The top is a saddle that was converged on DFT's forces, with a negative curvature along its mode. DFT relaxations from its two sides gave the structures before and after it. Those could stop at 0.05 eV/Å, so either may be a shelf and no true minimum.", "top_above_the_reactants_eV": {"rev-vdW-DF2": 0.52, "r²SCAN+rVV10": 0.55, "optB88-vdW": 0.56, "RPBE": 0.55, "range": "0.04 eV, 7% of their mean size (0.04 eV without RPBE)"}, "reaction_energy_eV": {"rev-vdW-DF2": -0.36, "r²SCAN+rVV10": -0.42, "optB88-vdW": -0.37, "RPBE": -0.35, "range": "0.07 eV, 19% of their mean size (0.06 eV without RPBE)", "signs": "agree"}, "rates": {"about": "By transition-state theory, at kT/h over the highest in free energy of the top and the two sides, with no tunnelling, diffusion or count of equivalent paths. Where two fragments meet, a constant is per site, and is to be multiplied by both coverages. The adsorbate's atoms vibrate harmonically on a rigid slab, with imaginary modes and those under 50 cm⁻¹ raised to that, which understates the entropy of what is loosely bound.", "°C": [200, 300, 400], "forward": {"rev-vdW-DF2_zero_point_change_to_the_top_eV": -0.13, "rev-vdW-DF2_prefactor_over_the_top_at_300_°C_per_s": "1.1e+13", "log10_rate_constant_per_s": {"rev-vdW-DF2": [8.8, 9.6, 10.2], "r²SCAN+rVV10": [8.5, 9.4, 10.0], "optB88-vdW": [8.4, 9.3, 9.9], "RPBE": [8.5, 9.4, 10.0], "range": [0.4, 0.3, 0.3], "range_without_RPBE": [0.4, 0.3, 0.3]}}, "backward": {"rev-vdW-DF2_zero_point_change_to_the_top_eV": -0.05, "rev-vdW-DF2_prefactor_over_the_top_at_300_°C_per_s": "1.3e+13", "log10_rate_constant_per_s": {"rev-vdW-DF2": [4.2, 5.8, 6.9], "r²SCAN+rVV10": [3.2, 5.0, 6.3], "optB88-vdW": [3.7, 5.4, 6.6], "RPBE": [3.9, 5.6, 6.8], "range": [1.0, 0.8, 0.6], "range_without_RPBE": [1.0, 0.8, 0.6]}}}, "in_rev-vdW-DF2": {"apart": {"CHCHCHCH*": "C to 3 Mo (×2); H to 1 Mo; C to 1 Mo; C to 2 Mo", "CHCHCHC*": "C to 3 Mo (×2); C to 1 Mo (×2); H to 1 Mo", "H*": "H to 3 Mo"}, "along_the_path": {"before": {"eV_against_the_top_on_the_structures_mesh": -0.49, "parting_C1–H2_Å": 1.14, "bonded": "C to 3 Mo (×2); H to 1 Mo; C to 1 Mo; C to 2 Mo"}, "top": {"eV_against_the_top_on_the_structures_mesh": 0.0, "parting_C1–H2_Å": 1.53, "bonded": "C to 3 Mo (×2); H to 1 Mo; C to 1 Mo; C to 2 Mo"}, "after": {"eV_against_the_top_on_the_structures_mesh": -0.76, "parting_C1–H2_Å": 2.74, "bonded": "C to 3 Mo (×2); H to 3 Mo; C to 1 Mo; C to 2 Mo"}}, "at_the_top": {"bonds_to_the_slab_Å": {"C1–Mo(s)": [2.06, 2.19, 2.25], "H2–Mo(s)": [1.84], "C3–Mo(s)": [2.27], "C5–Mo(s)": [2.48, 2.61], "C7–Mo(s)": [2.22, 2.22, 2.25]}, "own_bonds_Å": {"C1–C3": 1.42, "C3–H4": 1.1, "C3–C5": 1.45, "C5–H6": 1.1, "C5–C7": 1.47, "C7–H8": 1.13}, "bader_charge_e": -1.73, "bader_charges_e": {"C1": -0.71, "H2": -0.17, "C3": -0.14, "H4": 0.06, "C5": -0.16, "H6": 0.04, "C7": -0.69, "H8": 0.02}, "work_function_eV": {"clean": 4.84, "with_it": 4.49}, "d_band_centre_of_the_bonded_atoms_when_clean_eV": -0.21, "largest_move_of_a_slab_atom_Å": 0.17, "wavenumbers_cm-1": "1038i 169 225 299 312 382 408 453 474 556 589 704 732 825 933 1042 1106 1169 1305 1337 1559 2665 2993 3030", "structure_Å": "C1 0.00 0.00 1.43; H2 0.75 -1.33 1.53; C3 0.74 0.88 2.26; H4 1.48 0.56 3.00; C5 0.38 2.27 2.15; H6 0.86 2.96 2.86; C7 -0.90 2.62 1.51; H8 -1.58 3.25 2.16; Mo(s) -1.40 1.01 0.08; Mo(s) -0.38 -1.52 0.08; Mo(s) 1.51 1.07 0.13; Mo(s) 0.51 3.56 0.03; Mo(s) -2.25 3.62 0.07"}}, "run_times": ["a search for a fragment's poses with the learned potential PET-MAD (72 atoms): 321 s on 16 vCPUs (AMD EPYC).", "a search for a step's saddles with the learned potential PET-MAD (72 atoms): 276 s on 16 vCPUs (AMD EPYC).", "rev-vdW-DF2 search for a saddle and its ends in our DFT code, with the learned potential PET-MAD choosing the steps (72 atoms): 521 s on 16 vCPUs (AMD EPYC).", "rev-vdW-DF2 relaxation of a slab in our DFT code (64 atoms): 29 s on 16 vCPUs (AMD EPYC).", "rev-vdW-DF2 single point on a slab in our DFT code, with a search for lower electronic states, 3 runs (64 to 72 atoms): 19 to 315 s each on 16 vCPUs (AMD EPYC).", "r²SCAN+rVV10 single point on a slab in our DFT code, with a search for lower electronic states, 2 runs (64 to 72 atoms): 123 to 199 s each on 16 vCPUs (AMD EPYC).", "optB88-vdW single point on a slab in our DFT code, with a search for lower electronic states, 2 runs (64 to 72 atoms): 37 to 59 s each on 16 vCPUs (AMD EPYC).", "RPBE single point on a slab in our DFT code, with a search for lower electronic states, 2 runs (64 to 72 atoms): 32 to 53 s each on 16 vCPUs (AMD EPYC).", "searches for saddles and their ends with a learned potential, and not DFT (72 atoms): 7 s on one shared H100.", "rev-vdW-DF2 force constants of an adsorbate by finite differences in our DFT code, 2 runs (72 atoms): 361 to 438 s each on 16 vCPUs (AMD EPYC)."]}